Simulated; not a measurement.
{"formula": "OsSb2", "space_group": "Pnnm", "property": "relaxed structure and ground state", "method": {"name": "PBEsol", "program": "VASP 6.6.1", "in_general": "The crystal is relaxed with density functional theory in VASP, a plane-wave PAW code, using PBEsol, a GGA functional, with spin. DFT starts from a learned potential's guess (PET-MAD or PET-OMat) where that lies near the starting structure, and from the starting structure too where the guess goes far. A few collinear magnetic orders are tried wherever a moment survives, and the relaxation keeps the starting symmetry unless such an order lowers it. All this is at 0 K, for perfectly ordered crystals, without zero-point energy, spin–orbit coupling, a Hubbard U or long-range dispersion forces. VASP gives the energies, forces and stresses, and our own optimiser moves the atoms and the cell, with the stress corrected for the finite cutoff."}, "structure": {"cell": {"a": 5.956, "b": 6.688, "c": 3.205}, "sites": [["Os", "2a", 0, 0, 0], ["Sb", "4g", 0.1812, 0.3577, 0]], "relaxed_in": "PBEsol", "starting_structure": "a measured one from the Crystallography Open Database", "before_relaxation": {"space_group": "Pnnm", "cell": {"a": 5.938, "b": 6.696, "c": 3.204}, "sites": [["Os", "2a", 0, 0, 0], ["Sb", "4g", 0.1804, 0.3589, 0]]}}, "values": {"volume_Å3_per_atom": 21.28, "density_g_per_cm3": 11.28, "formation_energy_eV_per_atom": -0.017, "band_gap_eV": 0.32, "least_direct_gap_eV": 0.78, "magnetic_order": "none"}, "measured": ["Measured at 298 K: a = 5.938 Å, b = 6.696 Å and c = 3.204 Å (Bugaris et al., Inorganic Chemistry, 2014; COD 4340967). The relaxed volume is 0.2% larger. In the measured cell, the relaxed fractional coordinates put every atom within 0.01 Å of its measured place."], "notes_on_the_results": {"notes": ["Relaxed OsSb₂: space group Pnnm, 6 atoms in the primitive cell, 21.28 Å³ per atom, 11.28 g/cm³", "Neighbours: Os has 6 Sb (2 at 2.62 and 4 at 2.66 Å) and 2 Os at 3.21 Å. Sb has 3 Os (1 at 2.62 and 2 at 2.66 Å) and 3 Sb (1 at 2.88 and 2 at 3.21 Å).", "Formation energy: −0.017 eV per atom, from hcp Os (space group P6_3/mmc) and rhombohedral Sb (space group R-3m).", "Magnetism: no moments survive from a start with parallel spins.", "Band gap (PBEsol): 0.32 eV, indirect, from the zone-boundary point k = (0.5, 0.5, 0.5) to a point near k = (0, 0, 0.25). The least direct gap is 0.78 eV, at a point near k = (0, 0.23, 0.26). Here k is in the reciprocal axes of the conventional cell."]}, "run_times": {"this_calculation": ["VASP, PBEsol single point, 3 runs (6 atoms): from 22 s (32 k-points, spin-polarised, light settings) to 49 s (192 k-points) on 16 vCPUs (AMD EPYC), summing to 1.9 min.", "The learned potential PET-OMat, finite-difference Hessian to precondition DFT's relaxation (6 atoms): 10 s on 4 vCPUs (AMD EPYC).", "VASP, PBEsol relaxation (6 atoms, 72 k-points, 4 steps): 88 s on 16 vCPUs (AMD EPYC).", "VASP, PBEsol single point with band energies (6 atoms, 168 k-points, bands at 199 k-points): 91 s on 16 vCPUs (AMD EPYC).", "Together these used 79 vCPU-minutes."]}}